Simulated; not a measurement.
{"formula": "Cs2AgBiBr6", "space_group": "Fm-3m", "property": "a first look at the mean thermal expansion and, from orthorhombic up, each axis's", "method": {"name": "quasi-harmonic phonons in a learned potential, starting from the crystal as relaxed in r²SCAN+rVV10", "program": "the learned potential PET-OMAD", "settings": {"potential": "PET-OMAD"}, "in_general": "The potential, not DFT, relaxes the crystal, whose phonons are calculated with it pulled and pushed. Grüneisen's relation gives the expansion, at the volume of 0 K. A potential's phonons can change erratically with strain. Which axis expands most is often wrong. The potential gives the forces and stresses. Our own scripts relax the crystal and take its compliance and force constants by finite differences, phonopy interpolates those, and the scripts sum over the modes."}, "caution": "Some of these results are doubtful; see the notes after them.", "structure": {"cell": {"a": 11.236}, "sites": [["Cs", "8c", 0.25, 0.25, 0.25], ["Ag", "4a", 0, 0, 0], ["Bi", "4b", 0.5, 0.5, 0.5], ["Br", "24e", 0.2472, 0, 0]], "relaxed_in": "r²SCAN+rVV10", "starting_structure": "a calculated one from the Materials Project"}, "values": {"mean_linear_thermal_expansion_at_300_K_by_a_learned_potential_in_10⁻⁶/K": null, "mean_linear_thermal_expansion_from_300_to_1000_K_by_a_learned_potential_in_10⁻⁶/K": null, "mean_Grüneisen_parameter_at_300_K_by_a_learned_potential": null, "thermal_pressure_coefficient_at_300_K_by_a_learned_potential_in_MPa/K": null, "Reuss_bulk_modulus_at_300_K_by_a_learned_potential_in_GPa": null, "heat_capacity_at_constant_pressure_at_300_K_by_a_learned_potential_in_J/(K·mol_of_atoms)": null, "thermal_expansion_along_a_at_300_K_by_a_learned_potential_in_10⁻⁶/K": null, "thermal_expansion_along_b_at_300_K_by_a_learned_potential_in_10⁻⁶/K": null, "thermal_expansion_along_c_at_300_K_by_a_learned_potential_in_10⁻⁶/K": null}, "notes_on_the_results": {"notes": ["Thermal expansion, quasi-harmonic to first order, in the learned potential PET-OMAD, which learned PBEsol: not settled, since on a structure that the potential relaxed and DFT didn't, the crystal's phonons, averaged over its pulls and pushes, have an imaginary mode of 13i cm⁻¹ at q = (0.04, 0.04, 0.04), which has 100% of its kinetic energy on Br. It may be unstable, or turn so under a slight strain, but a potential can also invent such a mode. Here q is in the reciprocal axes of the conventional cell."]}, "run_times": {"this_calculation": ["The learned potential PET-OMAD, relaxation (10 atoms): 10 s on 4 vCPUs (AMD EPYC).", "The learned potential PET-OMAD, relaxation, and quasi-harmonic phonons in supercells (10-atom unit cell): 31 s on 4 vCPUs (AMD EPYC).", "Together these used 2.7 vCPU-minutes."]}}